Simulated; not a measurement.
{"molecule": "SiMe2F2", "what": "How difluorodimethylsilane ionises, takes up an electron and breaks into ions, in the gas", "formula": "C2H6F2Si", "ligands": {"Me": "methyl"}, "about": "Each species is calculated as one molecule in vacuum, in its lowest form found. Molecules are chosen to fill series, and some have never been made.", "series": ["The ions of MMe2F2, in the gas", "The ions of SiF2X2, in the gas", "The ions of SiMe2X2, in the gas", "The ions of SiMeₙF2, in the gas", "The ions of SiMe₄₋ₙFₙ, in the gas", "The ions of SiMe2Fₙ, in the gas", "Ions by the loss of Me from MMe2F2, in the gas", "Ions by the loss of X from SiF2X2, in the gas", "Ions by the loss of Me from SiMe2X2, in the gas", "Ions by the loss of Me from SiMe₄₋ₙFₙ, in the gas", "Ions by the loss of Me from SiMe2Fₙ, in the gas", "Ions by the loss of F from MMe2F2, in the gas", "Ions by the loss of F from SiF2X2, in the gas", "Ions by the loss of X from SiMe2X2, in the gas", "Ions by the loss of F from SiMeₙF2, in the gas", "Ions by the loss of F from SiMe₄₋ₙFₙ, in the gas"], "method": {"program": "PySCF 2.15.1, with density fitting. Our own code converges most of its orbitals, by direct minimisation, moves the atoms, and does some of its sums in a faster order.", "structures": "Relaxed in ωB97X-D3(BJ) and def2-TZVP (def2-SVP on C and H past 12 atoms), with core potentials beyond Kr, and with diffuse s and p functions for an anion. Differences of its forces gave the harmonic vibrations. Hirshfeld's charges and spins rest on spherical, spin-restricted Hartree–Fock atoms in their ground configurations, with fractional fillings.", "search": "A neutral's shapes, conformers and spins were searched with the learned potential OrbMol-v2, and then with DFT. Each ion was relaxed in its likely spins, first in def2-SVP, from the neutral's structure, from forms that the potential proposed and, with up to 8 atoms, from stretched and bent ones. It's the lowest form that any start reached, even if its bonds changed. Other isomers weren't searched for, and may lie lower.", "energies": "Differences of single points on those structures, with all electrons and scalar relativity (X2C), in x2c-TZVPPall with diffuse s, p and d functions (on H, x2c-TZVPall with a diffuse s). Each electronic state is the lowest found in ωB97X-D3(BJ), and the other methods start from it. Open shells are unrestricted, and so is a singlet where that was found to lower it. The main method is ωB97M-V, whose VV10 term is added after convergence, and B2GP-PLYP is a double hybrid. Each species has the spin that is lowest in ωB97M-V, unless all three other functionals put another lower. PBE0, and r²SCAN more so, tend to spread a hole or an extra electron too widely, which makes such ions too stable. An anion counts only if it holds its electron, in ωB97M-V and at its own structure, since the energy of one that doesn't depends on the basis.", "CCSD(T)": "On BHandHLYP's determinant of the same state, in x2c-QZVPPall with diffuse s to f functions (on H, x2c-TZVPPall with diffuse s and p). The empty orbitals are cut to the natural ones with fillings over about 10⁻⁴, and MP2 adds the rest. The valence is correlated, with the outer core of groups 1 to 12 and the filled d shell of groups 13 and 14. It isn't extrapolated to a complete basis.", "shared_terms": "Every method's value includes the same spin–orbit shift, from two-component X2C with Boettger's screening, in a split-valence basis, with 30% exact and 70% non-collinear Slater exchange, whose spin part is scaled where a transition metal's spin would otherwise change. In tests that scaling itself lowered a state by up to 0.14 eV (2% of an ionisation energy), and which states had it isn't recorded. The shift can also miss much of a degenerate level's lowering, which matters most in small radicals of heavy metals. Adiabatic values and thresholds are for 0 K, with the same unscaled zero-point energies. Vertical ones have none. An affinity is positive where the anion lies below the neutral.", "neutrals_whose_search_was_refined_in_PBE0-D3(BJ)_in_dft": ["SiMe2F2", "SiMeF2", "CH3", "SiMe2F"]}, "checks_against_measurements": ["On 58 measured vertical ionisation energies of main-group molecules (all closed-shell, and mostly halides, hydrides and organics), ωB97M-V is off by a mean of 0.14 eV (1.3%), which passes the limit of 3% that was set beforehand, as do its trends. It had no case like this one, so this counts as unchecked.", "On 34 measured adiabatic ionisation energies of main-group molecules (mostly small hydrides, halides and alkyls, and none of Ga, In, Sn or Zn), ωB97M-V is off by a mean of 0.16 eV (1.6%), which passes the limit of 3% that was set beforehand, as do its trends. It had no case like this one, so this counts as unchecked.", "On 16 measured thresholds of dissociative ionisation (of halomethanes, three hydrides and three carbonyls), ωB97M-V is off by a mean of 0.25 eV (2.1%), which passes the limit of 3% that was set beforehand, as do its trends. It had no case like this one, so this counts as unchecked.", "Vertical affinities and the other thresholds have no check of their own."], "check_of_the_search": "120 of these molecules, of up to 25 atoms, were drawn at random and calculated again from other starts, with twice the search. Of 63 main-group ones, 59 kept their ionisation energies and adiabatic affinity within 0.05 eV (about 0.5% of an ionisation energy), and in 1 a value changed by over 0.2 eV or only one search found the ion. Of 57 with a transition metal, 54 kept their ionisation energies and adiabatic affinity within 0.05 eV (about 0.5% of an ionisation energy), and in none a value changed by over 0.2 eV or only one search found the ion.", "check_in_a_second_code": "Psi4 1.11 repeated ωB97M-V's single points for 56 small molecules drawn at random, from its own first guess and with no search for the electronic state. Of 99 adiabatic ionisation energies and affinities, 88 agree within 0.02 eV (about 0.2% of an ionisation energy, or 1% of an affinity), and 9 differ by over 0.1 eV. In 8 of those Psi4's total energies are the higher, as they would be if it stopped in a higher state. The median difference is 0.3 meV. ", "ionisation": {"vertical_ionisation_energy": {"eV": {"ωB97M-V": 11.35, "PBE0-D3(BJ)": 11.14, "r²SCAN-D4": 10.92, "B2GP-PLYP-D3(BJ)": 11.39, "CCSD(T)": 11.56}, "agreement": "They agree on its sign, and span 0.64 eV (6% of ωB97M-V's).", "of_which_eV": {"spin–orbit": 0.0}}, "adiabatic_ionisation_energy": {"eV": {"ωB97M-V": 10.55, "PBE0-D3(BJ)": 10.41, "r²SCAN-D4": 10.27, "B2GP-PLYP-D3(BJ)": 10.52, "CCSD(T)": 10.63}, "agreement": "They agree on its sign, and span 0.36 eV (3% of ωB97M-V's).", "of_which_eV": {"zero-point": -0.08, "spin–orbit": 0.0}}, "the_ion's_relaxation_from_the_neutral's_structure_in_ωB97M-V_eV": -0.72, "the_orbital_that_is_emptied_in_ωB97M-V": {"percent_on": {"C 2p": 65, "F 2p": 13, "Si 3p": 9, "H 1s": 6, "beyond the free atoms' filled and partly filled shells": 4}, "rms_radius_Å": 1.8, "without_that_electron_it_is_a": "doublet"}}, "attachment": {"notes": ["At the neutral's structure, SiMe2F2⁻ isn't bound in these calculations, so no vertical affinity is given.", "No form of SiMe2F2⁻ was found that holds its electron and lies less than 1 eV above SiMe2F2, in ωB97X-D3(BJ) and without zero-point energy."]}, "breaking": {"a_threshold_is": "The least energy that an electron has to bring, for two parts at rest in their lowest forms. An ion can appear later than that, since no barrier or rate of breaking is calculated, and attachment happens only at the molecule's resonances, which aren't calculated either. A negative threshold means that the step gives out energy. To break a bond into neutrals or an ion pair, an electron usually has to excite the molecule first, which can take several eV more than the energy given. Only the breaks that are listed were calculated, and another, such as one within a ligand or the loss of H2 or HX, may need less.", "breaks": [{"parts": [{"species": "SiMeF2", "name": "difluoro(methyl)silicon", "spins": {"SiMeF2": "doublet", "SiMeF2⁺": "singlet", "SiMeF2⁻": "singlet"}, "in_ωB97M-V_eV": {"adiabatic ionisation energy": 7.53, "adiabatic electron affinity": 1.71}}, {"species": "CH3", "name": "methyl radical", "spins": {"CH3": "doublet", "CH3⁺": "singlet", "CH3⁻": "singlet"}, "in_ωB97M-V_eV": {"adiabatic ionisation energy": 9.74, "adiabatic electron affinity": 0.05}}], "thresholds": [{"bond dissociation energy at 0 K": "SiMe2F2 → SiMeF2 + CH3", "eV": {"ωB97M-V": 4.25, "PBE0-D3(BJ)": 4.03, "r²SCAN-D4": 3.87, "B2GP-PLYP-D3(BJ)": 4.09, "CCSD(T)": 4.19}, "agreement": "They agree on its sign, and span 0.38 eV (9% of ωB97M-V's).", "of_which_eV": {"zero-point": -0.22, "spin–orbit": 0.0}}, {"dissociative ionisation": "e⁻ + SiMe2F2 → SiMeF2⁺ + CH3 + 2 e⁻", "eV": {"ωB97M-V": 11.78, "PBE0-D3(BJ)": 11.78, "r²SCAN-D4": 11.65, "B2GP-PLYP-D3(BJ)": 11.73, "CCSD(T)": 11.84}, "agreement": "They agree on its sign, and span 0.19 eV (2% of ωB97M-V's).", "of_which_eV": {"zero-point": -0.2, "spin–orbit": 0.0}, "dissociation_energy_of_SiMe2F2⁺_into_these_in_ωB97M-V_eV": 1.23}, {"dissociative ionisation": "e⁻ + SiMe2F2 → SiMeF2 + CH3⁺ + 2 e⁻", "eV": {"ωB97M-V": 13.99, "PBE0-D3(BJ)": 14.02, "r²SCAN-D4": 14.02, "B2GP-PLYP-D3(BJ)": 13.86, "CCSD(T)": 13.99}, "agreement": "They agree on its sign, and span 0.16 eV (1% of ωB97M-V's).", "of_which_eV": {"zero-point": -0.18, "spin–orbit": 0.0}, "dissociation_energy_of_SiMe2F2⁺_into_these_in_ωB97M-V_eV": 3.44}, {"dissociative attachment": "e⁻ + SiMe2F2 → SiMeF2⁻ + CH3", "eV": {"ωB97M-V": 2.54, "PBE0-D3(BJ)": 2.56, "r²SCAN-D4": 2.48, "B2GP-PLYP-D3(BJ)": 2.58, "CCSD(T)": 2.57}, "agreement": "They agree on its sign, and span 0.10 eV (4% of ωB97M-V's).", "of_which_eV": {"zero-point": -0.27, "spin–orbit": 0.0}}, {"dissociative attachment": "e⁻ + SiMe2F2 → SiMeF2 + CH3⁻", "eV": {"ωB97M-V": 4.2, "PBE0-D3(BJ)": 4.11, "r²SCAN-D4": 4.0, "B2GP-PLYP-D3(BJ)": 4.14, "CCSD(T)": 4.13}, "agreement": "They agree on its sign, and span 0.20 eV (5% of ωB97M-V's).", "of_which_eV": {"zero-point": -0.25, "spin–orbit": 0.0}}, {"ion pair": "e⁻ + SiMe2F2 → SiMeF2⁺ + CH3⁻ + e⁻", "eV": {"ωB97M-V": 11.73, "PBE0-D3(BJ)": 11.85, "r²SCAN-D4": 11.78, "B2GP-PLYP-D3(BJ)": 11.78, "CCSD(T)": 11.79}, "agreement": "They agree on its sign, and span 0.12 eV (1% of ωB97M-V's).", "of_which_eV": {"zero-point": -0.23, "spin–orbit": 0.0}}]}, {"parts": [{"species": "SiMe2F", "name": "fluorodimethylsilicon", "spins": {"SiMe2F": "doublet", "SiMe2F⁺": "singlet", "SiMe2F⁻": "singlet"}, "in_ωB97M-V_eV": {"adiabatic ionisation energy": 6.6, "adiabatic electron affinity": 1.23}}, {"species": "F", "name": "fluorine atom", "spins": {"F": "doublet", "F⁺": "triplet", "F⁻": "singlet"}, "in_ωB97M-V_eV": {"adiabatic ionisation energy": 17.43, "adiabatic electron affinity": 3.34}}], "thresholds": [{"bond dissociation energy at 0 K": "SiMe2F2 → SiMe2F + F", "eV": {"ωB97M-V": 7.05, "PBE0-D3(BJ)": 6.75, "r²SCAN-D4": 6.86, "B2GP-PLYP-D3(BJ)": 6.96, "CCSD(T)": 7.06}, "agreement": "They agree on its sign, and span 0.31 eV (4% of ωB97M-V's).", "of_which_eV": {"zero-point": -0.11, "spin–orbit": 0.0}}, {"dissociative ionisation": "e⁻ + SiMe2F2 → SiMe2F⁺ + F + 2 e⁻", "eV": {"ωB97M-V": 13.65, "PBE0-D3(BJ)": 13.55, "r²SCAN-D4": 13.7, "B2GP-PLYP-D3(BJ)": 13.67, "CCSD(T)": 13.83}, "agreement": "They agree on its sign, and span 0.28 eV (2% of ωB97M-V's).", "of_which_eV": {"zero-point": -0.11, "spin–orbit": 0.0}, "dissociation_energy_of_SiMe2F2⁺_into_these_in_ωB97M-V_eV": 3.1}, {"dissociative ionisation": "e⁻ + SiMe2F2 → SiMe2F + F⁺ + 2 e⁻", "eV": {"ωB97M-V": 24.48, "PBE0-D3(BJ)": 24.18, "r²SCAN-D4": 24.38, "B2GP-PLYP-D3(BJ)": 24.32, "CCSD(T)": 24.38}, "agreement": "They agree on its sign, and span 0.30 eV (1% of ωB97M-V's).", "of_which_eV": {"zero-point": -0.11, "spin–orbit": 0.0}, "dissociation_energy_of_SiMe2F2⁺_into_these_in_ωB97M-V_eV": 13.93}, {"dissociative attachment": "e⁻ + SiMe2F2 → SiMe2F⁻ + F", "eV": {"ωB97M-V": 5.82, "PBE0-D3(BJ)": 5.74, "r²SCAN-D4": 5.91, "B2GP-PLYP-D3(BJ)": 5.9, "CCSD(T)": 5.87}, "agreement": "They agree on its sign, and span 0.17 eV (3% of ωB97M-V's).", "of_which_eV": {"zero-point": -0.17, "spin–orbit": 0.0}}, {"dissociative attachment": "e⁻ + SiMe2F2 → SiMe2F + F⁻", "eV": {"ωB97M-V": 3.72, "PBE0-D3(BJ)": 3.53, "r²SCAN-D4": 3.57, "B2GP-PLYP-D3(BJ)": 3.6, "CCSD(T)": 3.71}, "agreement": "They agree on its sign, and span 0.19 eV (5% of ωB97M-V's).", "of_which_eV": {"zero-point": -0.11, "spin–orbit": 0.0}}, {"ion pair": "e⁻ + SiMe2F2 → SiMe2F⁺ + F⁻ + e⁻", "eV": {"ωB97M-V": 10.32, "PBE0-D3(BJ)": 10.33, "r²SCAN-D4": 10.42, "B2GP-PLYP-D3(BJ)": 10.32, "CCSD(T)": 10.48}, "agreement": "They agree on its sign, and span 0.16 eV (2% of ωB97M-V's).", "of_which_eV": {"zero-point": -0.11, "spin–orbit": 0.0}}]}], "notes": ["In ωB97M-V the lowest dissociative ionisation here is e⁻ + SiMe2F2 → SiMeF2⁺ + CH3 + 2 e⁻, at 11.78 eV. It's the lowest in the other methods too.", "In ωB97M-V the lowest dissociative attachment here is e⁻ + SiMe2F2 → SiMeF2⁻ + CH3, at 2.54 eV. It's the lowest in the other methods too."]}, "structures": [{"species": "SiMe2F2", "spin": "singlet", "in_ωB97X-D3(BJ)": {"parts": [{"part": "Si", "count": 1, "Hirshfeld_charge_e": 0.51}, {"part": "Me", "count": 2, "distances_Å": {"Si–C": 1.847}, "Hirshfeld_charge_e": -0.06}, {"part": "F", "count": 2, "distances_Å": {"Si–F": 1.602}, "Hirshfeld_charge_e": -0.2}], "angles_degrees": {"C–Si–C": [116], "C–Si–F": [109], "F–Si–F": [106]}, "zero_point_energy_eV": 2.183, "atoms_Å": "Si 0.000 0.000 0.000; C 0.252 0.071 -1.828; H -0.334 -0.704 -2.330; H 1.305 -0.082 -2.076; H -0.055 1.043 -2.224; C -1.736 0.252 0.577; H -2.111 1.229 0.264; H -2.396 -0.516 0.165; H -1.790 0.198 1.668; F 0.519 -1.418 0.535; F 0.937 1.100 0.691"}}, {"species": "SiMe2F2⁺", "spin": "doublet", "⟨S²⟩_in_ωB97M-V": 0.75, "starts_relaxed": {"by the learned potential": 20, "by DFT": 2}, "in_ωB97X-D3(BJ)": {"parts": [{"part": "Si", "count": 1, "Hirshfeld_charge_e": 0.69, "Hirshfeld_spin": 0.17}, {"part": "Me", "count": 1, "distances_Å": {"Si–C": 1.832}, "Hirshfeld_charge_e": 0.16, "Hirshfeld_spin": 0.13}, {"part": "Me", "count": 1, "distances_Å": {"Si–C": 2.143}, "Hirshfeld_charge_e": 0.38, "Hirshfeld_spin": 0.64}, {"part": "F", "count": 2, "distances_Å": {"Si–F": 1.557}, "Hirshfeld_charge_e": -0.12, "Hirshfeld_spin": 0.03}], "angles_degrees": {"C–Si–C": [103], "C–Si–F": [100, 101, 118], "F–Si–F": [112]}, "zero_point_energy_eV": 2.106, "atoms_Å": "Si 0.000 0.000 0.000; C 0.051 -0.217 -1.818; H -0.731 -0.900 -2.151; H 1.036 -0.661 -2.019; H -0.023 0.745 -2.328; C -1.927 0.878 0.328; H -1.855 1.805 -0.238; H -2.593 0.104 -0.048; H -1.765 0.928 1.409; F -0.121 -1.273 0.889; F 0.922 1.082 0.636"}}], "run_times": ["ωB97X-D3(BJ) relaxations of a neutral species, with its vibrations, and its single points in four functionals and with spin–orbit coupling, and its ions at that structure, its Hartree–Fock orbitals and its dipole in small fields, in PySCF, 5 runs (1 to 11 atoms): 14 to 481 s each on 4 vCPUs (AMD EPYC).", "CCSD(T) in a quadruple-zeta basis, in PySCF, 9 runs (7 to 11 atoms): 47 to 650 s each on 8 vCPUs (AMD EPYC, Intel Xeon).", "search over the ions' shapes, conformers and spins, with the learned potential OrbMol-v2, 4 runs (4 to 11 atoms): 24 to 47 s each on 4 vCPUs (AMD EPYC).", "ωB97X-D3(BJ) relaxations of a cation, with its vibrations, and its single points in four functionals and with spin–orbit coupling, in PySCF, 5 runs (1 to 11 atoms): 10 to 844 s each on 4 vCPUs (AMD EPYC).", "ωB97X-D3(BJ) relaxations of an anion, in PySCF (11 atoms): 338 s on 4 vCPUs (AMD EPYC).", "ωB97X-D3(BJ) relaxations of an anion, with its vibrations, and its single points in four functionals and with spin–orbit coupling, in PySCF, 4 runs (1 to 10 atoms): 13 to 418 s each on 4 vCPUs (AMD EPYC).", "CCSD(T) in a quadruple-zeta basis, in PySCF, 6 runs (1 to 4 atoms): 7 to 14 s each on 4 vCPUs (AMD EPYC)."]}